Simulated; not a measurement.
{"formula": "YScCu2Ga2", "space_group": "P-3m1", "property": "orbital make-up of the electronic states", "method": {"name": "r²SCAN, with Löwdin's projections of the states", "program": "our DFT code", "known_error": "In our tests on 61 crystals, our DFT code and VASP agreed within 0.05 eV on a centre and 1 point on a share nine times in ten, but another choice of orbitals often changes a share by 10 to 60% of itself, and typically moves a centre by 0.1 eV, or by 0.3 for an early metal's d and 0.7 for a metal's p."}, "notes": ["Our DFT code projects the states on free atoms' orbitals, made orthogonal by Löwdin's method, and our own script averages over energy, so counts and shares are approximate.", "A shell's centre is the mean energy of the middle 80% of its filled states, over all its element's atoms, and its marks are the means around their 10% and 90% points. Its count includes its share of the bonds, so a formally empty shell has one too.", "Energies are from the Fermi level, and states are counted down to −12 eV, or −17 for Y 4d, Sc 3d, Ga 4s and Ga 4p. A shell may have gaps between its marks, so its centre is a mean and needn't be a level. Weight in a distant band can pull a mark far out, and the centre too.", "Densities of states are of both spins, and are converged to about 5%, except beside narrow peaks and in dips. Those at the Fermi level are averaged over about 0.1 eV, so beside a steep edge they take in its tail.", "The rest of the states lies in shells that aren't named, such as most elements' outer s, or in no orbital, as between the atoms. Most metals' empty p shells aren't projected on, so their neighbours' counts and shares take in part of that weight.", "The d shells of Y and Sc are wide enough to take in part of the neighbours' states, so their weight in the filled states and at the Fermi level can be too high."], "structure": {"cell": {"a": 4.259, "c": 6.784}, "sites": [["Y", "1a", 0, 0, 0], ["Sc", "1b", 0, 0, 0.5], ["Cu", "2d", "1/3", "2/3", 0.2935], ["Ga", "2d", "1/3", "2/3", 0.7154]], "relaxed_in": "r²SCAN", "starting_structure": "a calculated one from the Alexandria database"}, "values": {"filled_shells": {"Y 4d": {"electrons_per_atom": 2.0, "centre_eV": -2.22, "lower_mark_eV": -6.2, "upper_mark_eV": -0.3}, "Sc 3d": {"electrons_per_atom": 1.9, "centre_eV": -2.09, "lower_mark_eV": -5.8, "upper_mark_eV": -0.3}, "Cu 3d": {"electrons_per_atom": 9.6, "centre_eV": -3.33, "lower_mark_eV": -3.9, "upper_mark_eV": -2.7}, "Ga 4s": {"electrons_per_atom": 1.3, "centre_eV": -6.61, "lower_mark_eV": -8.3, "upper_mark_eV": -2.6}, "Ga 4p": {"electrons_per_atom": 2.8, "centre_eV": -2.25, "lower_mark_eV": -5.0, "upper_mark_eV": -0.5}}, "states_at_the_fermi_level_per_eV_per_atom": 0.35, "mean_states_per_eV_per_atom_in_ranges_from_the_fermi_level": {"−1.5 to 0 eV": 0.6, "−0.3 to 0 eV": 0.42, "0 to 0.3 eV": 0.37, "0 to 1.5 eV": 0.48}, "shares_at_the_fermi_level_percent": {"Ga 4p": 32, "Y 4d": 30, "Sc 3d": 22, "Cu 3d": 9, "Ga 4s": 1, "the rest": 6}, "states_at_the_fermi_level_per_eV_per_atom_of_its_element": {"Y 4d": 0.63, "Sc 3d": 0.46, "Cu 3d": 0.099, "Ga 4s": 0.012, "Ga 4p": 0.34}}, "ground_state": {"method": "r²SCAN", "program": "our DFT code", "energy_above_hull_meV_per_atom": 0, "magnetic_order": "none"}, "notes_on_the_results": {"notes": ["Within 1.5 eV of the Fermi level the density of states, per eV and atom and averaged over about 0.1 eV, is highest (0.87) at +0.50 eV. It stays above half of that from +0.23 to +0.68 eV. Within 1.5 eV of the Fermi level it is lowest (0.35) at +0.05 eV."]}, "run_times": {"this_property": ["Our DFT code, r²SCAN single point with density of states (6 atoms, 600 k-points, 3,240-point k-mesh for the density of states): 12 s on 16 vCPUs (AMD EPYC)."]}}